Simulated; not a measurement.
{"formula": "Y2AuGa3", "space_group": "Cm", "property": "electric field gradients and quadrupole couplings", "method": {"name": "r²SCAN", "program": "dft", "known_error": "These runs use the DFT code's usual PAW data, as the ground state did."}, "notes": ["The gradients are for atoms at rest. Vzz is the tensor's principal value of largest size. A coupling is the size of eQVzz/h, for the isotope's tabulated quadrupole moment Q (Stone, IAEA, INDC(NDS)-0833, 2021). A site's number counts its element's sites in the structure's order.", "Spin–orbit coupling is left out, which can move the gradients at and beside Au. In our tests it moved some heavy elements' by next to nothing, and Bi's in Bi₂Se₃ by over half.", "The gradients are those of the magnetic state, whose order, uneven filling of the orbitals or slight distortion can give a site a gradient or an asymmetry that the structure's symmetry forbids. Where it makes a site's atoms differ, the largest is given. An NQR line leaves out the hyperfine field of that order, which would split it."], "caution": "The crystal's structure or ground state is in some doubt; see the notes after the results.", "values": {"sites": {"Y1": {"Vzz_1e21_V_per_m2": -2.13, "asymmetry": 0.73}, "Y2": {"Vzz_1e21_V_per_m2": 3.21, "asymmetry": 0.6}, "Au": {"Vzz_1e21_V_per_m2": 18.6, "asymmetry": 0.56, "Vzz_axis": "along c", "isotope": "197Au", "quadrupole_coupling_size_MHz": 246, "highest_NQR_line_MHz": 129}, "Ga1": {"Vzz_1e21_V_per_m2": -3.15, "asymmetry": 0.34, "isotope": "69Ga", "quadrupole_coupling_size_MHz": 13.0, "highest_NQR_line_MHz": 6.63}, "Ga2": {"Vzz_1e21_V_per_m2": 7.26, "asymmetry": 0.5, "isotope": "69Ga", "quadrupole_coupling_size_MHz": 30.0, "highest_NQR_line_MHz": 15.6}, "Ga3": {"Vzz_1e21_V_per_m2": -3.28, "asymmetry": 0.43, "isotope": "69Ga", "quadrupole_coupling_size_MHz": 13.5, "highest_NQR_line_MHz": 6.98}}}, "structure": {"cell": {"a": 10.425, "b": 4.439, "c": 7.218, "beta": 133.01}, "sites": [["Y", "2a", 0, 0, 0], ["Y", "2a", 0.0718, 0, 0.5785], ["Au", "2a", 0.3665, 0, 0.5767], ["Ga", "2a", 0.3714, 0, 0.1712], ["Ga", "2a", 0.6942, 0, 0.3958], ["Ga", "2a", 0.6983, 0, 0.9921]], "relaxed_in": "r²SCAN", "starting_structure": "a calculated one from the Alexandria database"}, "ground_state": {"method": "r²SCAN", "program": "dft", "energy_above_hull_meV_per_atom": 40, "magnetic_order": "ferromagnetic", "kind_of_order_is_decided_in_this_method": false}, "notes_on_the_results": {"notes": ["By Löwdin's projections in the DFT code, Au's d orbitals hold 9.53 electrons, and dxy + dx²−y² − (dxz + dyz)/2 − dz² is −0.05, with z along the axis of Vzz. These counts move charge from anions to cations, so they compare only between sites with like neighbours, and to about 0.03 electron. A positive imbalance makes Vzz more positive, but uneven p orbitals, which aren't counted, often outweigh it.", "The gradient at Au is less sure than the known error says. Those of linear gold(I) were 11 to 38% too small, and those of square-planar gold(III) up to 1.9 mm/s off, most of all where the measured one is near zero.", "At Y1, Y2, Ga1, Ga2 and Ga3, a coarser mesh of k-points may change the gradient by up to a quarter, or by 0.04 × 10²¹ V/m² where it is small.", "The remaining notes are on the crystal's structure and ground state.", "Another structure of this formula, one built by analogy with a form of Y₂AgGa₃, in space group P3m1, lies 11 meV per atom below the crystal.", "The magnetic order is undecided, since the lowest states are too close to rank with confidence. DFT often gives a metal weak moments that the real one lacks, so this one's may not be real."]}, "run_times": {"this_property": ["r²SCAN single point with electric field gradients (6 atoms, 3,456 k-points, spin-polarised): 4.3 min on 16 vCPUs (Intel Xeon).", "r²SCAN single point with electric field gradients on a coarser k-mesh as a check (6 atoms, 1,440 k-points, spin-polarised): 57 s on 16 vCPUs (Intel Xeon).", "r²SCAN single point (6 atoms, 768 k-points, spin-polarised): 55 s on 16 vCPUs (AMD EPYC).", "Together these used 98 vCPU-minutes."]}}